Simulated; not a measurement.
{"formula": "Ba8RhAg2", "space_group": "C2/m", "property": "relaxed structure and formation energy", "method": {"name": "r²SCAN+rVV10", "program": "dft", "known_error": "On crystals of molecules or chains in our tests, it missed measured formation enthalpies by 0.07 eV per atom and volumes by 3% on average. Its competing phases and elements may have used any of our builds. Put on one zero, their energies agreed within 0.13 meV per atom in nine of ten, but about one magnetic run in fifty ended in another state."}, "notes": ["A learned potential took the relaxation's first steps, and DFT finished it. No distortion of lower symmetry was looked for, except any that an order of spins or orbitals brings, so the crystal may be unstable against one.", "The hull is built from a list of measured and predicted phases of these elements, in the same method. Most of those were relaxed by a learned potential and then loosely by DFT, which in a few left the potential's cell as it was.", "In our tests the cohesive energies of 22 transition metals missed by 0.4 eV per atom on average, and a compound carries its elements' errors in proportion.", "The states at the Fermi level are averaged over about 0.1 eV.", "A label such as Ba1 counts that element's sites, in the structure's order.", "The formation energy is relative to bcc Ba, fcc Rh and fcc Ag.", "Our list of phases has no other structure of this formula, so none was compared.", "r²SCAN+rVV10 can give a metal moments that are too large, or that the real one lacks, and can choose the wrong order."], "caution": "Some of these results are doubtful; see the notes after them.", "structure": {"cell": {"a": 15.204, "b": 8.357, "c": 8.573, "beta": 91.09}, "sites": [["Ba", "4i", 0.1953, 0, 0.8979], ["Ba", "4i", 0.2951, 0, 0.4079], ["Ba", "8j", 0.0381, 0.2469, 0.2402], ["Rh", "2a", 0, 0, 0], ["Ag", "4i", 0.0919, 0, 0.545]], "relaxed_in": "r²SCAN+rVV10", "before_relaxation": {"source": "a calculated one from the Alexandria database", "space_group": "C2/m", "cell": {"a": 15.372, "b": 8.421, "c": 8.745, "beta": 90.28}, "sites": [["Ba", "4i", 0.1954, 0, 0.8937], ["Ba", "4i", 0.2959, 0, 0.3979], ["Ba", "8j", 0.0408, 0.2454, 0.2404], ["Rh", "2a", 0, 0, 0], ["Ag", "4i", 0.0936, 0, 0.5445]]}}, "values": {"formation_energy_eV_per_atom": -0.135, "energy_above_hull_meV_per_atom": 43, "cohesive_energy_eV_per_atom": 2.86, "band_gap_eV": 0.0, "states_at_fermi_level_per_eV_per_atom": 0.7, "unenhanced_sommerfeld_coefficient_mJ_per_K2_per_mol_of_atoms": 1.64, "density_g_per_cm3": 4.32, "volume_Å3_per_atom": 49.5, "magnetic_order": "ferromagnetic", "kind_of_order_is_decided_in_this_method": false, "net_moment_μB_per_formula_unit": 0.75, "dimensions_of_bonding": 1, "is_polar": false, "nearest_neighbours_Å": {"Ag–Ag": 2.88, "Ba–Rh": 2.96, "Ba–Ag": 3.33}, "neighbours": {"Ba1": "1 Rh at 3.11 Å and 1 Ag at 3.38 Å (Rh–Ba–Ag 80°)", "Ba2": "1 Ag at 3.33 Å", "Ba3": "1 Rh at 2.96 Å and 2 Ag at 3.42 Å", "Rh": "6 Ba (4 at 2.96 and 2 at 3.11 Å) [octahedron]", "Ag": "1 Ag at 2.88 Å and 6 Ba (1 at 3.33, 1 at 3.38 and 4 at 3.42 Å)"}, "lowest_mixture_of_other_formulas": [{"formula": "Ba6Rh", "space_group": "Pnma", "share_of_atoms": 0.636, "formation_energy_eV_per_atom": -0.14, "structure_is_from": "Alexandria"}, {"formula": "BaAg", "space_group": "Pnma", "share_of_atoms": 0.364, "formation_energy_eV_per_atom": -0.242, "structure_is_from": "the Materials Project"}], "energy_above_that_mixture_meV_per_atom": 43}, "notes_on_the_results": {"notes": ["The strongest bonds, judged by their lengths, form chains, and the shortest contact between those is Ba–Ba at 4.23 Å.", "The magnetic order is undecided, since no order with opposed spins was tried.", "The Ba–Ba contact of 4.23 Å isn't counted as a bond, but is at most 5% longer than the bonds in Ba metal, so the crystal's bonding may well be three-dimensional after all."]}, "run_times": {"relaxation_and_ground_state": ["The learned potential PET-MAD, first guess at the structure, which DFT may not use (11 atoms): 10 s on 4 vCPUs (Intel Xeon).", "r²SCAN+rVV10 single point (11 atoms, 18 k-points, spin-polarised): 54 s on 4 vCPUs (AMD EPYC).", "r²SCAN+rVV10 single point, 3 runs (11 atoms, 90 k-points, light settings): from 10 s to 1.8 min (spin-polarised) on 16 vCPUs, summing to 2.6 min.", "r²SCAN+rVV10 relaxation, 4 runs (11 atoms): from 19 s (180 k-points, 2 steps) to 76 s (180 k-points, spin-polarised, 2 steps) on 16 vCPUs, summing to 3.4 min.", "r²SCAN+rVV10 single point with band energies (11 atoms, 180 k-points, bands at 149 k-points, spin-polarised): 91 s on 16 vCPUs (AMD EPYC).", "Together these used 2.1 vCPU-hours."]}}